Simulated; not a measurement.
{"formula": "RbCuMnSe2", "space_group": "I-4m2", "property": "relaxed structure and formation energy", "method": {"name": "r²SCAN", "program": "dft", "known_error": "On compounds other than oxides and halides in our tests, it missed measured formation enthalpies by 0.06 eV per atom and volumes by 1.6% on average. Its competing phases and elements may have used any of our builds. Put on one zero, their energies agreed within 0.13 meV per atom in nine of ten, but about one magnetic run in fifty ended in another state."}, "notes": ["A learned potential took the relaxation's first steps, and DFT finished it. No distortion of lower symmetry was looked for, except any that an order of spins or orbitals brings, so the crystal may be unstable against one.", "The hull is built from a list of measured and predicted phases of these elements, in the same method. Most of those were relaxed by a learned potential and then loosely by DFT, which in a few left the potential's cell as it was.", "In our tests the cohesive energies of 22 transition metals missed by 0.4 eV per atom on average, and a compound carries its elements' errors in proportion.", "Our list of phases has no other structure of this formula, so none was compared.", "Its gap is called direct or indirect in the zone of the magnetic cell, which is twice as large as the crystal's primitive cell and folds its bands.", "r²SCAN can choose the wrong magnetic order, or give one to a crystal that really has none."], "caution": "Some of these results are doubtful; see the notes after them.", "structure": {"cell": {"a": 4.102, "c": 14.275}, "sites": [["Rb", "2a", 0, 0, 0], ["Cu", "2c", 0, 0.5, 0.25], ["Mn", "2d", 0, 0.5, 0.75], ["Se", "4e", 0, 0, 0.353]], "relaxed_in": "r²SCAN", "before_relaxation": {"source": "a calculated one, made by putting other elements into a structure from the Materials Project or the Crystallography Open Database and relaxing it with the learned potential PET-OMat", "space_group": "I-4m2", "cell": {"a": 4.172, "c": 14.361}, "sites": [["Rb", "2a", 0, 0, 0], ["Cu", "2c", 0, 0.5, 0.25], ["Mn", "2d", 0, 0.5, 0.75], ["Se", "4e", 0, 0, 0.3527]]}}, "values": {"formation_energy_eV_per_atom": -0.96, "energy_above_hull_meV_per_atom": 0, "cohesive_energy_eV_per_atom": 3.55, "band_gap_eV": 1.85, "gap_is_direct": false, "least_direct_gap_eV": 1.96, "density_g_per_cm3": 5.0, "volume_Å3_per_atom": 24.03, "magnetic_order": "antiferromagnetic", "kind_of_order_is_decided_in_this_method": true, "net_moment_μB_per_formula_unit": 0.0, "dimensions_of_bonding": 3, "is_polar": false, "nearest_neighbours_Å": {"Cu–Se": 2.52, "Mn–Se": 2.52, "Rb–Se": 3.58}, "neighbours": {"Rb": "8 Se at 3.58 Å [RbSe₈ cube]", "Cu": "4 Se at 2.52 Å and 4 Mn at 2.90 Å [CuSe₄ tetrahedron]", "Mn": "4 Se at 2.52 Å and 4 Cu at 2.90 Å [MnSe₄ tetrahedron]", "Se": "2 Cu at 2.52 Å, 2 Mn at 2.52 Å and 4 Rb at 3.58 Å"}, "lowest_mixture_of_other_formulas": [{"formula": "Rb2Mn3Se4", "space_group": "Ibam", "share_of_atoms": 0.6, "formation_energy_eV_per_atom": -1.211, "structure_is_from": "the Materials Project"}, {"formula": "RbCu2Se2", "space_group": "I4/mmm", "share_of_atoms": 0.333, "formation_energy_eV_per_atom": -0.65, "structure_is_by_analogy": true}, {"formula": "Cu", "share_of_atoms": 0.067}], "energy_above_that_mixture_meV_per_atom": -17}, "notes_on_the_results": {"notes": ["Through its 4 Se, Cu shares edges with 4 Mn, and corners with 4 Cu (Cu–Se–Cu 109°). Through its 4 Se, Mn shares edges with 4 Cu, and corners with 4 Mn (Mn–Se–Mn 109°). That count leaves out Rb.", "The formation energy is relative to bcc Rb, fcc Cu, antiferromagnetic δ-Mn (lower in r²SCAN than its usual form) and trigonal Se.", "The relaxed crystal is itself among the listed phases, one built by analogy with a form of RbCuMnS₂.", "Without a U, the gap in r²SCAN of a compound with moments on an open d shell can be several times too narrow."]}, "run_times": {"relaxation_and_ground_state": ["The learned potential PET-OMat, first guess at the structure, which DFT may not use (5 atoms): 12 s on 4 vCPUs (AMD EPYC).", "r²SCAN single point, 7 runs (spin-polarised): from 7 s (5 atoms, 72 k-points, light settings) to 80 s (10 atoms, 160 k-points) on 4 vCPUs (Intel Xeon), summing to 2.6 min.", "r²SCAN relaxation, 2 runs (spin-polarised): 18 s (5 atoms, 72 k-points, 4 steps) and 43 s (10 atoms, 36 k-points, 5 steps) on 4 vCPUs (Intel Xeon).", "r²SCAN single point with band energies, 2 runs (10 atoms, 160 k-points, spin-polarised): 22 s (bands at 20 k-points) and 29 s (bands at 64 k-points) on 16 vCPUs (Intel Xeon).", "Together these used 29 vCPU-minutes."]}}